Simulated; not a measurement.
{"formula": "Ba2Ta2O7", "space_group": "C2/m", "property": "Bader charges", "method": {"name": "r²SCAN, with Bader's analysis of the density", "program": "our DFT code", "known_error": "In our tests on over 100 crystals, our DFT code's and VASP's mean charges of an element differed by 0.01 e in the median, and by about 0.3 e at most, in perchlorates, where our DFT code's match a calculation with all the electrons."}, "notes": ["A Bader charge is not an oxidation state: in a salt it's usually smaller, and in an alloy it also counts how the atoms share the space.", "Our own script averages the atoms' charges, and gives any maximum of the density on a bond between two like atoms of a non-metal or metalloid to those atoms.", "The values leave out spin–orbit coupling.", "The remaining notes are on the crystal's structure and ground state.", "In a wide-gap oxide of Ti, V, Nb, Ta, Mo or W, the gap in r²SCAN is typically 0 to 15% below the measured edge of absorption, by our tests."], "structure": {"cell": {"a": 7.961, "b": 10.555, "c": 5.474, "beta": 101.68}, "sites": [["Ba", "4g", 0, 0.304, 0], ["Ta", "4i", 0.2229, 0, 0.4143], ["O", "2c", 0, 0, 0.5], ["O", "4i", 0.3858, 0, 0.7038], ["O", "8j", 0.2396, 0.1428, 0.2298]], "relaxed_in": "r²SCAN", "starting_structure": "a calculated one from the Alexandria database"}, "values": {"mean_charges_e": {"Ba": 1.66, "Ta": 2.81, "O": -1.28}, "mean_basin_volumes_Å3": {"Ba": 26.7, "Ta": 12.5, "O": 20.6}}, "ground_state": {"method": "r²SCAN", "program": "our DFT code", "energy_above_hull_meV_per_atom": 145, "magnetic_order": "none"}, "notes_on_the_results": {"notes": ["The remaining notes are on the crystal's structure and ground state.", "Another structure of this formula, one from the Materials Project in space group Cmcm, lies 132 meV per atom below the crystal."]}, "run_times": {"this_property": ["Our DFT code, r²SCAN single point with Bader charges (11 atoms, 200 k-points): 21 s on 4 vCPUs (AMD EPYC)."]}}